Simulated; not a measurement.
{"formula": "MgHg4Se5", "space_group": "I-4m2", "property": "Seebeck coefficient against doping and temperature", "of": {"carriers": "electrons"}, "method": {"name": "Boltzmann equation at a constant relaxation time, on HSE06's bands with spin–orbit coupling, as our own script fitted them to its levels and r²SCAN's", "program": "The DFT code and BoltzTraP2 26.3.1", "known_error": "In our tests on five undoped semimetals at 300 K, it had the wrong sign in two, and missed the measured coefficients by 8 to 79 μV/K, while it gave another, Fe₂VAl, a false gap of about 1 eV. In later tests with the DFT code on ScAs and WSi₂, whose bands overlap by over 1 eV, it had the right signs, and missed their small coefficients by up to 7 μV/K. In our tests on 16 doped crystals with gaps under 1 eV in r²SCAN, it missed 66 measured coefficients by 20 μV/K in the median, and nine in ten by under 70."}, "notes": ["BoltzTraP2 interpolated the bands from 124 k-points that symmetry leaves distinct, and misses further points near the edges by about 4 meV.", "The undoped values hang on the gap, and the coefficient above all on the assumption that electrons and holes have the same relaxation time. At 300 K they hold only for a perfect crystal, since a real one's defects can outnumber so few carriers.", "Each mass is that of one parabolic band with as many electrons and the same conductivity or Seebeck coefficient. Those are of the electrons alone, and count the undoped crystal's own among them.", "The values without an axis are for grains of all orientations side by side.", "While one sign of carrier conducts, the coefficient depends on how the relaxation time changes with energy, and not on its length. The second set of values has scattering in proportion to the density of states, which in doped crystals missed measurements by more, nearly always falling short, and sometimes had the wrong sign.", "The highest power factor is sought among the dopings of 10¹⁷ to 10²¹ per cm³ that give the coefficient the carriers' own sign, and leave the Fermi level within 0.5 eV of the gap.", "Doping only moves the Fermi level in the static crystal's bands, which is crude at 10²¹ per cm³. Phonon drag and polarons are left out, and whether the crystal can be so doped or so heated isn't calculated."], "caution": "Some of these results are doubtful; see the notes after them.", "values": {"net_doping_per_cm3": [1e+18, 1e+19, 1e+20, 1e+21], "seebeck_coefficient_microvolt_per_K": {"300 K": [-129, -44, null, null], "600 K": [-206, -87, null, null], "900 K": [-175, -125, null, null]}, "seebeck_coefficient_with_scattering_by_density_of_states_microvolt_per_K": {"300 K": [-72, -9, null, null], "600 K": [-137, -25, null, null], "900 K": [-131, -48, null, null]}, "seebeck_coefficient_by_axis_microvolt_per_K": {"a": {"300 K": [-128, -44, null, null], "600 K": [-203, -87, null, null], "900 K": [-165, -124, null, null]}, "c": {"300 K": [-131, -45, null, null], "600 K": [-211, -89, null, null], "900 K": [-200, -126, null, null]}}, "conductivity_over_relaxation_time_1e18_per_ohm_m_s": {"300 K": [0.47, 3.0, null, null], "600 K": [0.43, 2.8, null, null], "900 K": [0.8, 2.7, null, null]}, "conductivity_over_relaxation_time_by_axis_1e18_per_ohm_m_s": {"a": {"300 K": [0.5, 3.2, null, null], "600 K": [0.46, 3.0, null, null], "900 K": [0.86, 2.8, null, null]}, "c": {"300 K": [0.39, 2.6, null, null], "600 K": [0.36, 2.5, null, null], "900 K": [0.66, 2.3, null, null]}}, "undoped_seebeck_coefficient_microvolt_per_K": {"300 K": -459, "600 K": -235, "900 K": -167}, "undoped_seebeck_coefficient_with_scattering_by_density_of_states_microvolt_per_K": {"300 K": -496, "600 K": -228, "900 K": -148}, "undoped_seebeck_coefficient_by_axis_microvolt_per_K": {"a": {"300 K": -450, "600 K": -221, "900 K": -152}, "c": {"300 K": -481, "600 K": -270, "900 K": -207}}, "undoped_conductivity_over_relaxation_time_1e18_per_ohm_m_s": {"300 K": 0.0025, "600 K": 0.15, "900 K": 0.66}, "undoped_conductivity_over_relaxation_time_by_axis_1e18_per_ohm_m_s": {"a": {"300 K": 0.0027, "600 K": 0.16, "900 K": 0.72}, "c": {"300 K": 0.002, "600 K": 0.12, "900 K": 0.54}}, "undoped_carriers_of_each_sign_per_cm3": {"300 K": 4300000000000000.0, "600 K": 3.3e+17, "900 K": 1.9e+18}, "fermi_level_above_the_conduction_band_bottom_eV": {"300 K": [0.06, 0.25, null, null], "600 K": [0.03, 0.23, null, null], "900 K": [0.04, 0.21, null, null]}, "conductivity_mass_in_electron_masses": {"300 K": [0.061, 0.095, null, null], "600 K": [0.072, 0.1, null, null], "900 K": [0.089, 0.11, null, null]}, "seebeck_mass_in_electron_masses": {"300 K": [0.049, 0.069, null, null], "600 K": [0.056, 0.071, null, null], "900 K": [0.065, 0.076, null, null]}, "highest_power_factor_over_relaxation_time_1e10_W_per_m_K2_s": {"300 K": 0.77, "600 K": 2.2, "900 K": 4.2}, "doping_at_that_power_factor_per_cm3": {"300 K": 9e+17, "600 K": 5e+18, "900 K": 1e+19}, "seebeck_coefficient_at_that_power_factor_microvolt_per_K": {"300 K": -133, "600 K": -120, "900 K": -110}, "gap_of_these_bands_eV": 0.32}, "structure": {"cell": {"a": 4.322, "c": 30.379}, "sites": [["Mg", "2a", 0, 0, 0], ["Hg", "4e", 0, 0, 0.199], ["Hg", "4e", 0, 0, 0.403], ["Se", "2c", 0, 0.5, 0.25], ["Se", "4f", 0, 0.5, 0.0457], ["Se", "4f", 0, 0.5, 0.6481]], "relaxed_in": "r²SCAN+rVV10", "starting_structure": "a calculated one, made by putting other elements into a structure from the Materials Project or the Crystallography Open Database and relaxing it with the learned potential PET-OMat"}, "ground_state": {"method": "r²SCAN+rVV10", "program": "dft", "energy_above_hull_meV_per_atom": 31, "magnetic_order": "none"}, "notes_on_the_results": {"notes": ["The bands are r²SCAN's, corrected by a fit to HSE06's own levels at 48 k-points. Near the edges the fit misses a point that is left out of it by about 18 meV, on average.", "The bands have a gap of 0.32 eV, against next to no gap or overlap in r²SCAN with spin–orbit coupling.", "Within 0.3 eV of their bottom, the conduction bands have minima at Γ (one valley).", "If the real crystal has a gap, even HSE06 may leave it too narrow or closed, since the structure was relaxed without one, which can move the bonds that set it.", "The undoped crystal's own electrons and holes change the coefficient by 10 μV/K or more up to 10¹⁸ per cm³ at 600 K and up to 10¹⁸ at 900 K, and the second set's often at heavier doping and lower temperature too. Those values hang on the gap, and on giving electrons and holes the same relaxation time.", "A null Seebeck coefficient at one doping is where the Fermi level would lie over 0.5 eV beyond the gap, which wasn't calculated.", "The remaining notes are on the crystal's structure and ground state.", "The ground state's bands, in r²SCAN+rVV10, touch or overlap only slightly, and that functional can close a real gap."]}, "run_times": {"this_property": ["r²SCAN single point, 2 runs (10 atoms): 13 s (49 k-points) and 38 s (324 k-points) on 4 vCPUs (AMD EPYC).", "r²SCAN single point with band energies, 2 runs (10 atoms, 243 k-points): 18 s (bands at 91 k-points) and 26 s (bands at 292 k-points) on 16 vCPUs (AMD EPYC).", "r²SCAN single point with band energies (10 atoms, 243 k-points, bands at 3 k-points): 25 s on 4 vCPUs (AMD EPYC).", "r²SCAN+SOC single point with band energies, 6 runs (10 atoms, 200 k-points): from 30 s (bands at 5 k-points) to 55 s (bands at 54 k-points) on 16 vCPUs (AMD EPYC), summing to 4.3 min.", "Gaussian-process model of a hybrid's correction to the bands, 4 runs: 1 to 2 s each on 4 vCPUs (AMD EPYC), summing to 7 s.", "HSE06+SOC single point with band energies, 6 runs (10 atoms, 25 k-points, light settings): from 2.2 min (bands at 6 k-points) to 3.2 min (bands at 9 k-points) on 32 vCPUs (AMD EPYC), summing to 16 min.", "BoltzTraP2, band interpolation and Boltzmann transport (10 atoms, 14 bands, 124 irreducible k-points): 9 s on 4 vCPUs (AMD EPYC).", "BoltzTraP2, band interpolation and search for valleys (10 atoms, 14 bands, 124 irreducible k-points): 7 s on 4 vCPUs (AMD EPYC).", "Together these used 9.8 vCPU-hours."]}}